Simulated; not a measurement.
{"formula": "Sn3I4Br2", "space_group": "P-3m1", "property": "spin–orbit splittings at the band edges", "method": {"name": "r²SCAN with spin–orbit coupling", "program": "dft", "known_error": "In our tests on 11 semiconductors with no atom heavier than tellurium, r²SCAN's split-off energies were typically 5% under the measured ones (in Carrier and Wei, arXiv:cond-mat/0403409), while its gaps are usually too narrow, and its spin splittings have had only one test against measurement (Sakano et al., arXiv:1205.3005)."}, "notes": ["The bands, and so the gap, were made self-consistent with spin–orbit coupling, with no atom moved.", "The crystal has an inversion, which with time reversal keeps every level twofold, so no band's spins are split.", "Coordinates of k are in the reciprocal axes of the conventional cell.", "The remaining notes are on the crystal's structure and ground state.", "The gap of a halide in r²SCAN+rVV10 is typically 25 to 35% too narrow, by our tests.", "With spin–orbit coupling a gap in r²SCAN+rVV10 is usually too narrow, so it needn't be nearer the real one than the gap without."], "values": {"r²SCAN_gap_without_the_coupling_eV": 1.9, "r²SCAN_gap_with_the_coupling_eV": 1.76, "valence_top_at": "near k = (0.03, 0.09, 0.49)", "conduction_bottom_at": "A", "valence_spin_splitting_meV": 0, "valence_spin_splitting_coefficient_α_eV_Å": 0, "conduction_spin_splitting_meV": 0, "conduction_spin_splitting_coefficient_α_eV_Å": 0}, "structure": {"cell": {"a": 4.428, "c": 20.394}, "sites": [["Sn", "1a", 0, 0, 0], ["Sn", "2d", "1/3", "2/3", 0.3239], ["I", "2d", "1/3", "2/3", 0.0924], ["I", "2d", "1/3", "2/3", 0.5829], ["Br", "2c", 0, 0, 0.2469]], "relaxed_in": "r²SCAN+rVV10", "starting_structure": "a calculated one from the Open Quantum Materials Database"}, "ground_state": {"method": "r²SCAN+rVV10", "program": "dft", "energy_above_hull_meV_per_atom": 27, "magnetic_order": "none"}, "notes_on_the_results": {"notes": ["Without the coupling, neither edge is a threefold level that lies clear of the other bands, so no split-off energy is given."]}, "run_times": {"this_property": ["r²SCAN single point, 2 runs (9 atoms): 9 s (36 k-points) and 15 s (144 k-points) on 4 vCPUs (Intel Xeon).", "r²SCAN single point with band energies, 4 runs (9 atoms, 36 k-points): from 11 s (bands at 19 k-points) to 23 s (bands at 51 k-points) on 4 vCPUs (Intel Xeon), summing to 58 s.", "r²SCAN+SOC single point with band energies (9 atoms, 36 k-points, with a search for the band edges over many further k-points): 14 s on 16 vCPUs (Intel Xeon).", "Together these used 9.2 vCPU-minutes."]}}